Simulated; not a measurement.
{"formula": "C14H20ClN", "space_group": "P2_1", "property": "relaxed structure and formation energy", "method": {"name": "r²SCAN+rVV10", "program": "dft", "known_error": "On molecular and organic crystals with hydrogen in our tests, none with a Hubbard U, it put 14 formation energies 0.1 eV per atom below their measured enthalpies, and made volumes 5% too small, on average. Its competing phases and elements may have used any of our builds. Put on one zero, their energies agreed within 0.13 meV per atom in nine of ten, but about one magnetic run in fifty ended in another state."}, "notes": ["The hull is built from a list of measured and predicted phases of these elements, in the same method. Most of those were relaxed by a learned potential and then loosely by DFT, which in a few left the potential's cell as it was.", "The formation energy leaves out zero-point energy, which matters with so much hydrogen, and in our tests those of compounds rich in N–H bonds lay 0.06 to 0.19 eV per atom below their measured enthalpies.", "The cohesive energy is relative to free atoms, and not to free molecules.", "An organic compound can lie far above the hull and still keep, since its bonds change only over high barriers.", "The groups are judged by their atoms' distances, and leave out bonds to metals.", "A label such as C1 counts that element's sites, in the structure's order.", "The formation energy is relative to graphite, H₂ molecules, N₂ molecules and Cl₂ molecules.", "Our list of phases has no other structure of this formula, so none was compared.", "In a crystal of molecules, the gap in r²SCAN+rVV10 was typically 35 to 45% narrower than by G₀W₀ in our tests."], "structure": {"cell": {"a": 8.135, "b": 6.978, "c": 11.218, "beta": 102.1}, "sites": [["C", "2a", 0.0052, 0, 0.3864], ["C", "2a", 0.053, 0.2792, 0.7967], ["C", "2a", 0.0649, 0.4832, 0.7506], ["C", "2a", 0.1274, 0.7061, 0.2316], ["C", "2a", 0.1529, 0.8721, 0.4353], ["C", "2a", 0.1731, 0.7726, 0.019], ["C", "2a", 0.2067, 0.729, 0.3649], ["C", "2a", 0.234, 0.8888, 0.5577], ["C", "2a", 0.3163, 0.8478, 0.9632], ["C", "2a", 0.334, 0.6023, 0.4187], ["C", "2a", 0.364, 0.7673, 0.6098], ["C", "2a", 0.4143, 0.758, 0.1761], ["C", "2a", 0.4141, 0.6221, 0.5399], ["C", "2a", 0.4731, 0.8467, 0.0682], ["H", "2a", 0.0033, 0.0811, 0.2009], ["H", "2a", 0.0395, 0.1489, 0.4101], ["H", "2a", 0.052, 0.8403, 0.9847], ["H", "2a", 0.0938, 0.4654, 0.5639], ["H", "2a", 0.1082, 0.2684, 0.8942], ["H", "2a", 0.125, 0.1818, 0.7505], ["H", "2a", 0.134, 0.5555, 0.2059], ["H", "2a", 0.1588, 0.6172, 0.0097], ["H", "2a", 0.1961, 0.5295, 0.7707], ["H", "2a", 0.1925, 1.0002, 0.6123], ["H", "2a", 0.2267, 0.9592, 0.1652], ["H", "2a", 0.2887, 0.9929, 0.9291], ["H", "2a", 0.3328, 0.7583, 0.887], ["H", "2a", 0.3691, 0.4872, 0.3641], ["H", "2a", 0.429, 0.7847, 0.7041], ["H", "2a", 0.4201, 0.6015, 0.176], ["H", "2a", 0.4231, 0.2673, 0.9556], ["H", "2a", 0.4775, 0.8133, 0.2645], ["H", "2a", 0.4852, 0.4934, 0.9098], ["H", "2a", 0.5164, 0.5266, 0.5792], ["N", "2a", 0.2308, 0.8098, 0.1531], ["Cl", "2a", 0.2639, 0.25, 0.146]], "relaxed_in": "r²SCAN+rVV10", "before_relaxation": {"source": "a measured one from the Crystallography Open Database", "space_group": "P2_1", "cell": {"a": 8.314, "b": 7.019, "c": 11.312, "beta": 102.35}, "sites": [["C", "2a", 0.0121, 0, 0.3888], ["C", "2a", 0.0469, 0.2788, 0.7922], ["C", "2a", 0.0575, 0.4826, 0.7471], ["C", "2a", 0.1302, 0.7069, 0.235], ["C", "2a", 0.1572, 0.8726, 0.4373], ["C", "2a", 0.1713, 0.7734, 0.0234], ["C", "2a", 0.2093, 0.7309, 0.3679], ["C", "2a", 0.238, 0.8888, 0.559], ["C", "2a", 0.3128, 0.8393, 0.9668], ["C", "2a", 0.3328, 0.6028, 0.4219], ["C", "2a", 0.3641, 0.7678, 0.6105], ["C", "2a", 0.4098, 0.7546, 0.1785], ["C", "2a", 0.411, 0.623, 0.5418], ["C", "2a", 0.4666, 0.8411, 0.0709], ["H", "2a", 0.0043, 0.0683, 0.2092], ["H", "2a", 0.0458, 0.1339, 0.4074], ["H", "2a", 0.0699, 0.847, 0.9907], ["H", "2a", 0.0766, 0.4704, 0.5679], ["H", "2a", 0.0917, 0.2743, 0.8806], ["H", "2a", 0.115, 0.1943, 0.7527], ["H", "2a", 0.1289, 0.5681, 0.2151], ["H", "2a", 0.1483, 0.6363, 0.0077], ["H", "2a", 0.174, 0.524, 0.7653], ["H", "2a", 0.205, 0.9859, 0.6072], ["H", "2a", 0.228, 0.9351, 0.1712], ["H", "2a", 0.2907, 0.9682, 0.9316], ["H", "2a", 0.3282, 0.7504, 0.9022], ["H", "2a", 0.3628, 0.5012, 0.3755], ["H", "2a", 0.4185, 0.7835, 0.6928], ["H", "2a", 0.4228, 0.6144, 0.1801], ["H", "2a", 0.4439, 0.2641, 0.9503], ["H", "2a", 0.4725, 0.8081, 0.2557], ["H", "2a", 0.4933, 0.4728, 0.9109], ["H", "2a", 0.4968, 0.538, 0.577], ["N", "2a", 0.2307, 0.8101, 0.157], ["Cl", "2a", 0.2616, 0.2491, 0.1433]]}}, "values": {"formation_energy_eV_per_atom": -0.143, "energy_above_hull_meV_per_atom": 117, "cohesive_energy_eV_per_atom": 4.61, "band_gap_eV": 4.34, "gap_is_direct": false, "least_direct_gap_eV": 4.4, "density_g_per_cm3": 1.27, "volume_Å3_per_atom": 8.65, "magnetic_order": "none", "covalent_groups_of_non_metals_per_formula_unit": {"C14H20N": 1}, "dimensions_of_bonding": 0, "is_polar": true, "nearest_neighbours_Å": {"H–N": 1.05, "C–H": 1.08, "C–C": 1.39, "H–Cl": 2.07}, "neighbours": {"C1, C2, C3, C9 and C14": "2 H at 1.09 to 1.10 Å (105 to 108° apart) and 2 C at 1.50 to 1.54 Å (C–C–C 105 to 115°)", "C4": "1 H at 1.09 Å, 2 C at 1.51 and 1.52 Å and 1 N at 1.52 Å", "C5 and C7": "3 C at 1.40 to 1.51 Å", "C6 and C12": "2 H at 1.09 Å (109 to 110° apart), 1 N at 1.50 Å and 1 C at 1.52 to 1.53 Å (N–C–C 103 to 104°)", "C8, C10, C11 and C13": "1 H at 1.08 to 1.09 Å and 2 C at 1.39 to 1.40 Å (C–C–C 119 to 122°)", "H1, H2, H3, H4, H5, H6, H7, H8, H9, H10, H12, H13, H14, H15, H16, H17, H18, H19 and H20": "1 C at 1.08 to 1.10 Å", "H11": "1 N at 1.05 Å, facing 1 Cl at 2.07 Å (N–H···Cl 162°)", "N": "1 H at 1.05 Å and 3 C (2 at 1.50 and 1 at 1.52 Å)", "Cl": "1 H at 2.07 Å"}, "lowest_mixture_of_other_formulas": [{"formula": "CH4", "space_group": "I-43m", "share_of_atoms": 0.556, "formation_energy_eV_per_atom": -0.258, "structure_is_from": "the Materials Project"}, {"formula": "C", "share_of_atoms": 0.278}, {"formula": "NH4Cl", "space_group": "P-43m", "share_of_atoms": 0.167, "formation_energy_eV_per_atom": -0.706, "structure_is_from": "the Materials Project"}], "energy_above_that_mixture_meV_per_atom": 117}, "measured": ["Measured at 123 K: a = 8.314 Å, b = 7.019 Å, c = 11.312 Å and β = 102.35° (Lindqvist et al., Journal of the American Chemical Society, 2015; COD 4123410). The relaxed volume is 3.4% smaller. In the measured cell, the relaxed fractional coordinates put every atom but H within 0.08 Å of its measured place, and every H within 0.20 Å. A measured place of H is often rough, above all where it was found with X-rays, which hardly see H and put it too near the atom that it is bonded to."], "notes_on_the_results": {"notes": ["DFT reaches this structure both by itself and after a learned potential has taken the relaxation's first steps. No distortion of lower symmetry was looked for, except any that an order of spins or orbitals brings, so the crystal may be unstable against one.", "The strongest bonds, judged by their lengths, form separate C₁₄H₂₀N groups and single Cl atoms, and the shortest contact between those is H–Cl at 2.07 Å. Between atoms other than H it is N–Cl at 3.09 Å.", "No moments survive from a start with parallel spins.", "The band gap is indirect, from the zone-boundary point k = (0.5, 0, −0.5) to the zone-boundary point k = (0.5, 0.5, −0.5). The least direct gap lies at the zone-boundary point k = (0.5, 0, −0.5). Here k is in the reciprocal axes of the conventional cell."]}, "run_times": {"relaxation_and_ground_state": ["The learned potential PET-MAD, first guess at the structure, which DFT may not use (72 atoms): 45 s on 4 vCPUs (AMD EPYC).", "r²SCAN+rVV10 single point, 2 runs (72 atoms, 18 k-points, spin-polarised): 23 to 29 s each on 16 vCPUs (AMD EPYC).", "r²SCAN+rVV10 relaxation, 4 runs (72 atoms): from 24 s (12 k-points, 7 steps) to 44 s (18 k-points, 12 steps) on 16 vCPUs (AMD EPYC), summing to 2.1 min.", "r²SCAN+rVV10 single point with band energies, 2 runs (72 atoms, 18 k-points): 27 s (bands at 45 k-points) and 32 s (bands at 38 k-points) on 16 vCPUs.", "Together these used 66 vCPU-minutes."]}}